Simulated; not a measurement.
{"formula": "Ni12ZnAs3", "space_group": "P4/mmm", "property": "magnetic ground state among collinear orders", "method": {"name": "r²SCAN", "program": "dft", "known_error": "On metals of V to Ni other than oxides and halides in our tests, it told rightly whether a magnet has a net moment or is an antiferromagnet in 82 of 96, made strong magnets' net moments 14% too large on average, and gave moments to 13 of 22 that have no magnetic order. Its competing phases and elements may have used any of our builds. Put on one zero, their energies agreed within 0.13 meV per atom in nine of ten, but about one magnetic run in fifty ended in another state."}, "notes": ["The moments are spins alone, and a site's is that within a sphere whose radius is about 0.4 of its atom's shortest bond.", "A label such as Ni1 counts that element's sites, in the structure's order.", "Plain r²SCAN's moments in the antiferromagnetic metals that we tested were about right where the measured ones are large, but 1 to 2 μB too high where those are about 2 μB or less. Plain r²SCAN also gives moments, small or large, to many metals that have no magnetic order."], "caution": "Some of these results are doubtful; see the notes after them.", "structure": {"cell": {"a": 3.542, "c": 14.206}, "sites": [["Ni", "1a", 0, 0, 0], ["Ni", "1b", 0, 0, 0.5], ["Ni", "2g", 0, 0, 0.253], ["Ni", "4i", 0, 0.5, 0.1254], ["Ni", "4i", 0, 0.5, 0.3754], ["Zn", "1c", 0.5, 0.5, 0], ["As", "1d", 0.5, 0.5, 0.5], ["As", "2h", 0.5, 0.5, 0.2434]], "relaxed_in": "r²SCAN", "starting_structure": "a calculated one from the Alexandria database"}, "values": {"magnetic_order": "antiferromagnetic", "kind_of_order_is_decided_in_this_method": false, "net_moment_μB_per_formula_unit": 0.0, "site_moments_μB": {"Ni1": [0.38, -0.38], "Ni4": [0.24, -0.24], "Ni5": [0.25, -0.25]}, "list_of_orders": [{"order": "the ground state's order (spins opposed in all of the Ni5–Ni5 pairs at 3.53 Å and none of the Ni1–Ni1 pairs at 3.55 Å)", "energy_meV_per_magnetic_atom": -0.5}, {"order": "parallel spins (0.3 μB on only 5/9 of the Ni)", "energy_meV_per_magnetic_atom": 0}, {"order": "spins opposed in all of the Ni1–Ni1 pairs at 3.55 Å (0.4 μB on only 1/9 of the Ni)", "energy_meV_per_magnetic_atom": 1.8}]}, "ground_state": {"method": "r²SCAN", "program": "dft", "energy_above_hull_meV_per_atom": 38}, "notes_on_the_results": {"notes": ["By their coarse meshes of k-points, the list's energies can be several meV off.", "The magnetic order is undecided, since the lowest states are too close to rank with confidence. One of them has a net moment of 0.6 μB per formula unit, and the values are for another. Spins are parallel out to 2.51 Å, and opposed in 1/5 of the Ni5–Ni5 pairs at 3.54 Å and in none of the Ni1–Ni1 pairs at 3.54 Å. DFT often gives a metal weak moments that the real one lacks, so this one's may not be real.", "This is the lowest state found from 14 collinear starts. The list's distances and energies, per magnetic atom, are from rougher runs with fewer k-points, on the structure relaxed from parallel spins. With the two compared states relaxed and with the full k-points, this state lies 0.5 meV per magnetic atom below parallel spins. The list leaves out the state without moments, which lies at +2.2. The atoms that count as magnetic here are 3/4 of the Ni."]}}